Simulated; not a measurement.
{"formula": "Ba7Fe5Ge2O20", "space_group": "R-3m", "property": "Bader charges", "method": {"name": "r²SCAN+U (U = 2.5 eV on Fe), with Bader's analysis of the density", "program": "our DFT code", "known_error": "In our tests on over 100 crystals, our DFT code's and VASP's mean charges of an element differed by 0.01 e in the median, and by about 0.3 e at most, in perchlorates, where our DFT code's match a calculation with all the electrons."}, "notes": ["Sites are numbered by element in the order of the structure's list, and are given only where an element's atoms differ by 0.05 e or more.", "A range is over the atoms of one site, which the magnetic order or its distortion makes unlike.", "A Bader charge is not an oxidation state: in a salt it's usually smaller, and in an alloy it also counts how the atoms share the space.", "Our own script averages the atoms' charges, and gives any maximum of the density on a bond between two like atoms of a non-metal or metalloid to those atoms.", "Electrons between the atoms, as in an electride, count as an atom's unless the density has a maximum there.", "The remaining notes are on the crystal's structure and ground state.", "r²SCAN+U can choose the wrong magnetic order, or give one to a crystal that really has none."], "caution": "The crystal's structure or ground state is in some doubt; see the notes after the results.", "values": {"mean_charges_e": {"Ba": 1.61, "Fe": 1.91, "Ge": 2.38, "O": -1.28}, "charges_of_unlike_sites_e": {"Ba1": 1.65, "Ba2": 1.61, "Ba3": 1.61, "Ba4": 1.58, "Fe1": 1.94, "Fe2": 1.94, "Fe3": {"from": 1.84, "to": 1.9}, "O1": -1.35, "O2": -1.16, "O3": {"from": -1.31, "to": -1.24}, "O4": -1.38}, "mean_basin_volumes_Å3": {"Ba": 22.1, "Fe": 7.2, "Ge": 7.8, "O": 13.4}}, "structure": {"cell": {"a": 5.711, "c": 50.343}, "sites": [["Ba", "3a", 0, 0, 0], ["Ba", "6c", 0, 0, 0.1448], ["Ba", "6c", 0, 0, 0.2318], ["Ba", "6c", 0, 0, 0.3837], ["Fe", "3b", 0, 0, 0.5], ["Fe", "6c", 0, 0, 0.0742], ["Fe", "6c", 0, 0, 0.4481], ["Ge", "6c", 0, 0, 0.2994], ["O", "6c", 0, 0, 0.3334], ["O", "18h", 0.1485, 0.8515, 0.4773], ["O", "18h", 0.1651, 0.8349, 0.0955], ["O", "18h", 0.1668, 0.8332, 0.9528]], "relaxed_in": "r²SCAN+U (U = 2.5 eV on Fe)", "starting_structure": "a calculated one from the Open Quantum Materials Database"}, "ground_state": {"method": "r²SCAN+U", "program": "our DFT code", "energy_above_hull_meV_per_atom": 12, "magnetic_order": "ferrimagnetic", "kind_of_order_is_decided_in_this_method": false}, "notes_on_the_results": {"notes": ["The remaining notes are on the crystal's structure and ground state.", "The magnetic order is undecided, since the runs disagree on how the lowest states rank.", "In its magnetic order, a distortion shifts atoms by up to 0.06 Å, which is averaged out in the structure that is given.", "The ground state's Fermi level lies about 0.2 eV below a gap of about 0.8 eV, with 1 hole between them for every 34 atoms.", "The crystal comes out as a metal with its U, which suits insulators: a U favours moments, and an order of charges or orbitals that would open a gap can be missed."]}, "run_times": {"this_property": ["Our DFT code, r²SCAN+U single point with Bader charges (34 atoms, 196 k-points, spin-polarised): 1.9 min on 16 vCPUs (AMD EPYC)."]}}